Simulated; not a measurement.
{"step": "Al(CH3)3* → Al(CH3)2* + CH3*", "face": "Ni(111)", "about": "Part of a network of reactions for the thermal atomic layer deposition of Ni on itself. The slab was cut from the crystal at rev-vdW-DF2's lattice (a = 3.497 Å), and is 6.1 Å thick, with its lowest 50% of atoms held. It's a magnet in rev-vdW-DF2, with up to 0.7 μB on an atom, and the learned potentials that proposed its structures take no spin. In rev-vdW-DF2's tests of this slab with Cl, CO and an adatom, a finer k-mesh than the energies' moved an energy of adsorption by up to 0.01 eV (0.8%), a wider cell (where the site was the same) by 0.007 eV (0.4%), and more held layers by 0.01 eV (0.6%), where the percentages are of those energies' mean size. r²SCAN+rVV10 makes the clean slab a stronger magnet than rev-vdW-DF2 does (0.81 μB an atom against 0.65), and can stand apart on it: counted from CH₄ and H₂, it puts a C atom 0.48 eV higher, against at most 0.13 on the pure metals without spin.", "method": "Plane-wave PAW DFT in our DFT code. rev-vdW-DF2 made the structures and vibrations, from starts that learned potentials proposed, and r²SCAN+rVV10, optB88-vdW and RPBE are single points on those structures. optB88-vdW is close kin to rev-vdW-DF2, so their agreement shows little, and RPBE has no dispersion, so it binds large fragments too weakly. A star marks what is adsorbed. Each fragment is alone in its cell on a clean face, where a film that grows is crowded and rough. Energies are electronic, with no zero-point energy unless they say so. The slab is Ni64, with its lowest 32 atoms held, in a cell of 0.85 nm² by 22.5 Å, with a dipole correction. Its k-mesh is 2×2 shifted for structures and 3×3 shifted for energies, which are extrapolated from a Gaussian smearing of 0.2 eV. Each energy had a search for lower electronic states. rev-vdW-DF2's also tested for a magnet, and the other methods have spin only where it found one. Wavenumbers are with the slab held still, so by the reduced mass the stretch of a bond to one of its atoms is too low, by up to about half where that atom is much the lighter. Reactants and products are each at their lowest found, and apart, from runs that aren't among those timed here. For a metal complex that any cycle doses, a whole silane, H2, O2, O3 and N2O, that is only among the forms in which it lands from the gas. Free molecules and solids were relaxed in rev-vdW-DF2 too, in cells and meshes of their own, and each method has one cutoff for them and the slab. Atoms count as bonded within 1.22 times the sum of their covalent radii plus 0.1 Å, and hollows of different stacking aren't told apart.", "search": "The learned potential PET-MAD began 18 scans and 40 guesses with the bonds half made, and refined the lowest, which it also tried at 24 other places. Another learned potential climbed from 32 copies of the lowest tops. DFT tried 2 of the lowest paths, and a lower one may exist. Moves between sites and conformers are taken to be faster than the step. One calculator jumped between all these structures, which is the likely cause of any warning on its trajectory's energy.", "known_errors": ["Against 15 barriers of small molecules on Ru, Rh, Ir and NiAl, derived from measurements (three are those of functionals that match molecular beams, one of them RPBE), the mean absolute error was 0.41 eV (46% of the mean size) in rev-vdW-DF2, 0.50 (55%) in r²SCAN+rVV10, 0.35 (39%) in optB88-vdW and 0.16 (18%) in RPBE. On average rev-vdW-DF2 put the 7 from the gas 0.56 eV (77%) too low, the 5 splittings on the surface 0.29 eV (31%) too low and the 3 recombinations 0.28 eV (22%) too high. In rev-vdW-DF2, 29 differences between them of over 0.2 eV (0.87 on average) were 58% off, and 86% had the right sign. So rev-vdW-DF2 missed our pass mark (0.2 eV and 25%, with differences under 50% off and 85% right in sign). RPBE met it. Trends between faces are barely tested. No measured case had a halogen, a precursor or a large ligand, or was on Mo or a silicide.", "In all 26 whole reactions that were checked against tabulated enthalpies (of metal halides, carbonyls and RuO₄), all four methods put the way from the gaseous precursor to the film too far uphill, by a mean 1.6 to 1.9 eV a molecule (47% to 57% of the mean size). Their spread doesn't show this error, and how it's shared among the steps is unknown.", "A random 162 steps were searched again on PET-MAD alone, about three times as hard and from another seed. In rev-vdW-DF2 its top was over 0.1 eV lower (about 14% of a typical barrier) in 24, and that much higher in 11. Only 10 of the lower ones were converged saddles that lead to the products, and those were at most 0.5 eV lower.", "As a test of the program alone, VASP made r²SCAN+rVV10 single points on the same structures for 1099 steps of smaller fragments without spin. Its barriers differed from our DFT code's by a mean 0.004 eV (0.6% of their mean size), and by at most 0.03."], "outcome": "On the lowest proposed path DFT found no saddle, and its start relaxed straight to the products. The top is no stationary point: DFT relaxed it with its reacting coordinates held where PET-MAD's path was highest, and with springs on any other bond within the adsorbate that was about to part.", "top_above_the_reactants_eV": {"optB88-vdW": -0.04, "RPBE": -0.01}, "top_above_the_free_molecule_eV": {"rev-vdW-DF2": -1.57, "r²SCAN+rVV10": -1.79, "optB88-vdW": -1.48, "RPBE": -0.17, "range": "1.62 eV, 129% of their mean size (0.31 eV without RPBE)", "signs": "agree"}, "reaction_energy_eV": {"rev-vdW-DF2": -0.44, "r²SCAN+rVV10": -0.38, "optB88-vdW": -0.37, "RPBE": -0.39, "range": "0.07 eV, 18% of their mean size (0.07 eV without RPBE)", "signs": "agree"}, "rates": {"about": "By transition-state theory, at kT/h over the highest in free energy of the top and the two sides, with no tunnelling, diffusion or count of equivalent paths. Where two fragments meet, a constant is per site, and is to be multiplied by both coverages. The adsorbate's atoms vibrate harmonically on a rigid slab, with imaginary modes and those under 50 cm⁻¹ raised to that, which understates the entropy of what is loosely bound.", "°C": [200, 300, 400], "forward": {"rev-vdW-DF2_zero_point_change_to_the_top_eV": -0.02, "rev-vdW-DF2_prefactor_over_the_top_at_300_°C_per_s": "8.7e+11", "log10_rate_constant_per_s": {"rev-vdW-DF2": [12.9, 12.8, 12.6], "r²SCAN+rVV10": [12.9, 12.8, 12.6], "optB88-vdW": [12.5, 12.4, 12.4], "RPBE": [12.3, 12.2, 12.2], "range": [0.6, 0.6, 0.4], "range_without_RPBE": [0.4, 0.4, 0.2]}}, "backward": {"rev-vdW-DF2_zero_point_change_to_the_top_eV": 0.02, "rev-vdW-DF2_prefactor_over_the_top_at_300_°C_per_s": "1.9e+12", "log10_rate_constant_per_s": {"rev-vdW-DF2": [8.2, 8.9, 9.4], "r²SCAN+rVV10": [8.9, 9.4, 9.9], "optB88-vdW": [8.6, 9.2, 9.7], "RPBE": [8.1, 8.9, 9.4], "range": [0.8, 0.5, 0.5], "range_without_RPBE": [0.7, 0.5, 0.5]}}, "from_the_gas": {"about": "Of an ideal gas that is trapped at every collision, and then either leaves or takes this step, on 15 sites a nm².", "collisions_per_site_and_s_at_10_Pa": [9500.0, 8600.0, 8000.0], "log10_chance_per_collision": {"rev-vdW-DF2": [0.0, 0.0, 0.0], "r²SCAN+rVV10": [0.0, 0.0, 0.0], "optB88-vdW": [0.0, 0.0, 0.0], "RPBE": [-4.2, -4.5, -4.6], "range": [4.2, 4.5, 4.6], "range_without_RPBE": [0.0, 0.0, 0.0]}}}, "in_rev-vdW-DF2": {"apart": {"Al(CH3)3*": "Al to 3 Ni; C to 1 Ni (×2)", "Al(CH3)2*": "Al to 3 Ni; C to 1 Ni", "CH3*": "C to 3 Ni"}, "along_the_path": {"top": {"eV_against_the_top_on_the_structures_mesh": 0.0, "parting_Al1–C6_Å": 2.8, "bonded": "Al to 3 Ni; C to 1 Ni; C to 2 Ni; H to 1 Ni"}, "after": {"eV_against_the_top_on_the_structures_mesh": 0.0, "parting_Al1–C6_Å": 2.87, "bonded": "Al to 3 Ni; C to 1 Ni; C to 2 Ni; H to 1 Ni"}}, "at_the_top": {"bonds_to_the_slab_Å": {"Al1–Ni(s)": [2.31, 2.4, 2.42], "C2–Ni(s)": [2.14], "C6–Ni(s)": [2.04, 2.14], "H7–Ni(s)": [1.77]}, "own_bonds_Å": {"Al1–C2": 2.13, "C6–H7": 1.15, "Al1–C10": 1.96}, "bader_charge_e": 0.54, "bader_charges_e": {"Al1": 2.07, "C2": -0.6, "C6": -0.35, "C10": -0.71}, "work_function_eV": {"clean": 5.33, "with_it": 4.49}, "d_band_centre_of_the_bonded_atoms_when_clean_eV": -1.46, "moment_of_the_cell_μB": {"clean": 41.45, "with_it": 40.12}, "largest_move_of_a_slab_atom_Å": 0.23, "wavenumbers_cm-1": "69 81 91 98 120 134 153 170 194 210 285 295 385 408 460 617 626 644 653 675 712 1156 1172 1266 1278 1355 1371 1394 1405 1415 2413 2863 2893 2905 2932 2954 2963 3006 3016", "structure_Å": "Al1 0.00 0.00 1.94; C2 -1.93 -0.81 2.33; H3 -1.49 -1.64 2.92; H4 -2.12 0.04 3.00; H5 -2.94 -1.16 2.05; C6 -0.78 2.69 1.80; H7 -1.36 3.69 1.83; H8 0.15 2.95 2.33; H9 -1.41 2.08 2.48; C10 0.86 0.20 3.68; H11 1.11 -0.78 4.10; H12 1.80 0.77 3.58; H13 0.22 0.72 4.41; Ni(s) -1.56 -0.62 0.23; Ni(s) -0.31 1.60 0.15; Ni(s) 0.98 -0.62 -0.06; Ni(s) -1.55 3.69 0.07"}}, "notes": ["In rev-vdW-DF2, r²SCAN+rVV10, optB88-vdW the top lies below the reactants or the products, so the barrier is only the rise to the higher of those."], "doubts": ["Some of these results are doubtful; see the notes after them."], "notes_on_the_results": {"doubts": ["On PET-MAD the molecule broke as it landed in 101 of 112 tries, so it probably also has a faster way to split than this one."]}, "run_times": ["a search for a fragment's poses with the learned potential PET-MAD (77 atoms): 1,090 s on 16 vCPUs (AMD EPYC).", "a search for a step's saddles with the learned potential PET-MAD (77 atoms): 2,166 s on 16 vCPUs (AMD EPYC).", "rev-vdW-DF2 search for a saddle and its ends in our DFT code, with the learned potential PET-MAD choosing the steps, 2 runs (77 atoms): 992 to 1,727 s each on 16 vCPUs (AMD EPYC, Intel Xeon).", "rev-vdW-DF2 relaxation of a slab in our DFT code (64 atoms): 78 s on 16 vCPUs (AMD EPYC).", "rev-vdW-DF2 single point on a slab in our DFT code, with a search for lower electronic states, 3 runs (64 to 77 atoms): 145 to 435 s each on 16 vCPUs (AMD EPYC, Intel Xeon).", "r²SCAN+rVV10 single point on a slab in our DFT code, with a search for lower electronic states, 2 runs (64 to 77 atoms): 550 to 901 s each on 16 vCPUs (Intel Xeon).", "optB88-vdW single point on a slab in our DFT code, with a search for lower electronic states, 2 runs (64 to 77 atoms): 158 to 317 s each on 16 vCPUs (AMD EPYC, Intel Xeon).", "RPBE single point on a slab in our DFT code, with a search for lower electronic states, 2 runs (64 to 77 atoms): 114 to 316 s each on 16 vCPUs (AMD EPYC, Intel Xeon).", "searches for saddles and their ends with a learned potential, and not DFT (77 atoms): 33 s on one shared H100.", "rev-vdW-DF2 force constants of an adsorbate by finite differences in our DFT code, 3 runs (77 atoms): 351 to 520 s each on 16 vCPUs (AMD EPYC)."]}